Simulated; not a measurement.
{"formula": "Fe", "space_group": "Im-3m", "property": "a calculation that gave no result", "of": {"calculation": "a search for hops corrected by DFT", "settings": {"ion": "Fe", "by": "interstitial", "directions": 1}}, "method": {"name": "a search for hops corrected by DFT, for the crystal as relaxed in r²SCAN", "program": "UPET 0.3.1, and the DFT code"}, "notes": ["The remaining notes are on the crystal's structure and ground state.", "r²SCAN can give a metal moments that are too large, or that the real one lacks, and can choose the wrong order."], "structure": {"cell": {"a": 2.866}, "sites": [["Fe", "2a", 0, 0, 0]], "relaxed_in": "r²SCAN", "starting_structure": "a measured one from the Crystallography Open Database"}, "ground_state": {"method": "r²SCAN", "program": "dft", "energy_above_hull_meV_per_atom": 0, "magnetic_order": "ferromagnetic"}, "notes_on_the_results": {"notes": ["No barrier is given for interstitial Fe, since DFT didn't settle the saddle in 10 steps from the learned potential's structure. The search ran in the learned potential PET-OMat, in a supercell of 54 atoms that repeats every 8.6 Å, with the crystal's lattice held. The interstitial is neutral, since the crystal is a metal. As the potential relaxes it in this supercell, without DFT, the interstitial is a pair of Fe atoms 1.96 Å apart that share one Fe site. Energies are counted from the interstitial's lowest form, and the potential's values, in the same supercell, are in brackets. Those, and the lengths of the hops, come from structures that the potential relaxed and DFT didn't. The hop calculated in r²SCAN is one in which 3 atoms move together, by 1.05, 0.98 and 0.98 Å, with its saddle at −0.10 eV (0.31). DFT's steps broke off before they had settled the saddle at −0.10 eV, so that energy is only the last step's, and is no result. The potential's own energies, on structures that it relaxed and DFT didn't, give 0.31 eV in this supercell. Taken as they stand, DFT's give a path in all three directions at 0.10 eV above the saddle that has sunk lowest. That figure comes from a run that broke down, so it is no result. For such a defect a potential can be much farther from DFT than for a simple ion in a salt. In the supercell the potential has 0.31 eV for the saddle that limits its own easiest path, and on the same structures, with no atom moved, a second potential, MACE-MPA-0, has 0.25 eV."]}, "run_times": {"this_calculation": ["The learned potential PET-OMat, relaxations and nudged elastic bands for an interstitial's hops (55 atoms, at least 4 paths, minima and saddles relaxed again with 217 atoms): 1.7 min on 16 vCPUs (AMD EPYC).", "The learned potential PET-OMat, finite-difference Hessian to precondition DFT's steps, 2 runs (55 atoms): 29 to 30 s each on 4 vCPUs (AMD EPYC).", "r²SCAN single point, 6 runs (55 atoms, 5×5×5 k-mesh, spin-polarised): 9.6 to 66 min each on 16 vCPUs, summing to 3.7 h.", "r²SCAN single point, 7 runs (55 atoms, 5×5×5 k-mesh, spin-polarised): 18 to 41 min each on 32 vCPUs (AMD EPYC), summing to 3.0 h.", "Together these used 157 vCPU-hours."]}}